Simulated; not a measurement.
{"formula": "KBe3VF9", "space_group": "P-6c2", "property": "Bader charges", "method": {"name": "r²SCAN+U (U = 1 eV on V), with Bader's analysis of the density", "program": "our DFT code", "known_error": "In our tests on over 100 crystals, our DFT code's and VASP's mean charges of an element differed by 0.01 e in the median, and by about 0.3 e at most, in perchlorates, where our DFT code's match a calculation with all the electrons."}, "notes": ["A Bader charge is not an oxidation state: in a salt it's usually smaller, and in an alloy it also counts how the atoms share the space.", "Our own script averages the atoms' charges, and gives any maximum of the density on a bond between two like atoms of a non-metal or metalloid to those atoms.", "The remaining notes are on the crystal's structure and ground state.", "In our tests on five chlorides and bromides, the gap in r²SCAN with a U was up to 1.5 eV too narrow. We have tested no fluoride, whose gap may be several eV too narrow.", "r²SCAN+U can choose the wrong magnetic order, or give one to a crystal that really has none."], "caution": "The crystal's structure or ground state is in some doubt; see the notes after the results.", "values": {"mean_charges_e": {"K": 0.93, "Be": 1.79, "V": 1.65, "F": -0.88}, "mean_basin_volumes_Å3": {"K": 20.7, "Be": 1.3, "V": 10.5, "F": 15.6}}, "structure": {"cell": {"a": 6.623, "c": 9.728}, "sites": [["K", "2a", 0, 0, 0], ["Be", "6k", 0.446, 0.06, 0.25], ["V", "2c", "1/3", "2/3", 0], ["F", "6k", 0.4271, 0.2881, 0.25], ["F", "12l", 0.076, 0.4027, 0.1195]], "relaxed_in": "r²SCAN+U (U = 1 eV on V)", "starting_structure": "a guess, made by putting other elements into another crystal's structure, and relaxing or resizing it with learned potentials"}, "ground_state": {"method": "r²SCAN+U", "program": "our DFT code", "energy_above_hull_meV_per_atom": 0, "magnetic_order": "antiferromagnetic", "kind_of_order_is_decided_in_this_method": false}, "notes_on_the_results": {"notes": ["The basins leave out 5% of the cell, where the density is under 0.001 electrons per bohr³.", "The remaining notes are on the crystal's structure and ground state.", "The magnetic order is undecided, since the lowest states are too close to rank with confidence.", "The gap depends on the order: in r²SCAN+U and on the same k-points, another state, with a net moment of 3.0 μB per formula unit, has a gap that is 0.10 eV narrower."]}, "run_times": {"this_property": ["Our DFT code, r²SCAN+U single point with Bader charges (28 atoms, 144 k-points, spin-polarised): 60 s on 16 vCPUs (Intel Xeon)."]}}